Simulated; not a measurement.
{"step": "P2* → 2 P*", "face": "tetragonal WSi₂(112)", "about": "Part of a survey of atoms and small clusters of C, B, Si and P, some with N or O, which a precursor or co-reactant might leave in the thermal atomic layer deposition of WSi2 on itself. The slab was cut from the crystal at rev-vdW-DF2's lattice (a = 3.226, c = 7.858 Å), and is 8.4 Å thick, with its lowest 57% of atoms held and Si outermost. In rev-vdW-DF2 it had the lowest surface energy of 19 endings of 9 low-index faces that aren't polar, each in its smallest cell, at chemical potentials midway between those of the film's equilibria with its two neighbouring solids. In rev-vdW-DF2's tests of this slab with Cl, CO and an adatom, a finer k-mesh than the energies' moved an energy of adsorption by up to 0.005 eV (0.3%), a wider cell (where the site was the same) by 0.04 eV (2.4%), and more held layers by 0.09 eV (5.5%), where the percentages are of those energies' mean size. Its outer atoms shift off their symmetric places, in patterns that lie within 0.02 eV a cell of one another. The film is taken to be this form of the crystal, though it may grow in another, or be amorphous.", "method": "Plane-wave PAW DFT in our DFT code. rev-vdW-DF2 made the structures and vibrations, from starts that learned potentials proposed, and r²SCAN+rVV10, optB88-vdW and RPBE are single points on those structures. optB88-vdW is close kin to rev-vdW-DF2, so their agreement shows little, and RPBE has no dispersion, so it binds large fragments too weakly. A star marks what is adsorbed. Each fragment is alone in its cell on a clean face, where a film that grows is crowded and rough. Energies are electronic, with no zero-point energy unless they say so. The slab is W24Si60, with its lowest 48 atoms held, in a cell of 1.24 nm² by 22.5 Å, with a dipole correction. Its k-mesh is 2×2 shifted for structures and 3×3 for energies, which are extrapolated from a Gaussian smearing of 0.2 eV. Each energy had a search for lower electronic states. rev-vdW-DF2's also tested for a magnet, and the other methods have spin only where it found one. Wavenumbers are with the slab held still, so by the reduced mass the stretch of a bond to one of its atoms is too low, by up to about half where that atom is much the lighter. Reactants and products are each at their lowest found, and apart, from runs that aren't among those timed here. Atoms count as bonded within 1.22 times the sum of their covalent radii plus 0.1 Å, and hollows of different stacking aren't told apart.", "search": "The learned potential PET-MAD began 18 scans and 40 guesses with the bonds half made, and refined the lowest, which it also tried at 24 other places. Another learned potential climbed from 32 copies of the lowest tops. DFT tried 1 of the lowest paths, and a lower one may exist. Moves between sites and conformers are taken to be faster than the step. One calculator jumped between all these structures, which is the likely cause of any warning on its trajectory's energy.", "known_errors": ["Against 15 barriers of small molecules on Ru, Rh, Ir and NiAl, derived from measurements (three are those of functionals that match molecular beams, one of them RPBE), the mean absolute error was 0.41 eV (46% of the mean size) in rev-vdW-DF2, 0.50 (55%) in r²SCAN+rVV10, 0.35 (39%) in optB88-vdW and 0.16 (18%) in RPBE. On average rev-vdW-DF2 put the 7 from the gas 0.56 eV (77%) too low, the 5 splittings on the surface 0.29 eV (31%) too low and the 3 recombinations 0.28 eV (22%) too high. In rev-vdW-DF2, 29 differences between them of over 0.2 eV (0.87 on average) were 58% off, and 86% had the right sign. So rev-vdW-DF2 missed our pass mark (0.2 eV and 25%, with differences under 50% off and 85% right in sign). RPBE met it. Trends between faces are barely tested. No measured case had a halogen, a precursor or a large ligand, or was on Mo or a silicide.", "No measured case had B, Si, P, a bare cluster or a C–C scission, and the error in an energy of formation grows with each atom.", "A random 162 steps were searched again on PET-MAD alone, about three times as hard and from another seed. In rev-vdW-DF2 its top was over 0.1 eV lower (about 14% of a typical barrier) in 24, and that much higher in 11. Only 10 of the lower ones were converged saddles that lead to the products, and those were at most 0.5 eV lower.", "As a test of the program alone, VASP made r²SCAN+rVV10 single points on the same structures for 1099 steps of smaller fragments without spin. Its barriers differed from our DFT code's by a mean 0.004 eV (0.6% of their mean size), and by at most 0.03."], "outcome": "The top is a saddle that was converged on DFT's forces, with a negative curvature along its mode. DFT relaxations from its two sides gave the structures before and after it. Those could stop at 0.05 eV/Å, so either may be a shelf and no true minimum.", "top_above_the_reactants_eV": {"rev-vdW-DF2": 0.34, "r²SCAN+rVV10": 0.43, "optB88-vdW": 0.37, "RPBE": 0.38, "range": "0.09 eV, 24% of their mean size (0.09 eV without RPBE)"}, "reaction_energy_eV": {"rev-vdW-DF2": -0.29, "r²SCAN+rVV10": -0.33, "optB88-vdW": -0.32, "RPBE": -0.31, "range": "0.04 eV, 13% of their mean size (0.04 eV without RPBE)", "signs": "agree"}, "rates": {"about": "By transition-state theory, at kT/h over the highest in free energy of the top and the two sides, with no tunnelling, diffusion or count of equivalent paths. Where two fragments meet, a constant is per site, and is to be multiplied by both coverages. The adsorbate's atoms vibrate harmonically on a rigid slab, with imaginary modes and those under 50 cm⁻¹ raised to that, which understates the entropy of what is loosely bound.", "°C": [200, 300, 400], "forward": {"rev-vdW-DF2_zero_point_change_to_the_top_eV": -0.02, "rev-vdW-DF2_prefactor_over_the_top_at_300_°C_per_s": "4.6e+12", "log10_rate_constant_per_s": {"rev-vdW-DF2": [9.2, 9.8, 10.3], "r²SCAN+rVV10": [8.2, 9.0, 9.6], "optB88-vdW": [8.9, 9.5, 10.0], "RPBE": [8.7, 9.4, 9.9], "range": [1.0, 0.8, 0.7], "range_without_RPBE": [1.0, 0.8, 0.7]}}, "backward": {"rev-vdW-DF2_zero_point_change_to_the_top_eV": -0.02, "rev-vdW-DF2_prefactor_over_the_top_at_300_°C_per_s": "6.4e+12", "log10_rate_constant_per_s": {"rev-vdW-DF2": [6.3, 7.4, 8.3], "r²SCAN+rVV10": [4.9, 6.3, 7.3], "optB88-vdW": [5.6, 6.9, 7.8], "RPBE": [5.7, 6.9, 7.8], "range": [1.4, 1.1, 1.0], "range_without_RPBE": [1.4, 1.1, 1.0]}}}, "in_rev-vdW-DF2": {"apart": {"P2*": "P to 1 Si and 1 W; P to 2 Si and 1 W", "P*": "P to 2 Si and 1 W"}, "along_the_path": {"before": {"eV_against_the_top_on_the_structures_mesh": -0.35, "parting_P1–P2_Å": 2.24, "bonded": "P to 1 Si and 1 W; P to 2 Si and 1 W"}, "top": {"eV_against_the_top_on_the_structures_mesh": 0.0, "parting_P1–P2_Å": 2.77, "bonded": "P to 2 Si and 1 W (×2)"}, "after": {"eV_against_the_top_on_the_structures_mesh": -0.08, "parting_P1–P2_Å": 3.18, "bonded": "P to 4 Si and 1 W; P to 2 Si and 1 W"}}, "at_the_top": {"bonds_to_the_slab_Å": {"P1–Si(s)": [2.2, 2.86], "P1–W(s)": [2.6], "P2–Si(s)": [2.25, 2.27], "P2–W(s)": [2.65]}, "own_bonds_Å": {"P1–P2": 2.77}, "bader_charge_e": -1.59, "bader_charges_e": {"P1": -0.64, "P2": -0.95}, "work_function_eV": {"clean": 4.63, "with_it": 4.69}, "d_band_centre_of_the_bonded_atoms_when_clean_eV": -0.31, "largest_move_of_a_slab_atom_Å": 0.68, "wavenumbers_cm-1": "132i 199 201 277 318 351", "structure_Å": "P1 0.00 0.00 0.88; P2 -0.06 2.75 1.15; W(s) 0.02 1.55 -1.21; Si(s) -0.89 -2.37 -0.46; Si(s) -1.99 0.31 0.01; Si(s) -0.93 4.08 -0.44; Si(s) 1.94 3.05 0.12"}}, "doubts": ["Some of these results are doubtful; see the notes after them."], "notes_on_the_results": {"doubts": ["P2* moves distant atoms of the slab by up to 0.47 Å, so its energy may include a change of the face itself.", "P* moves distant atoms of the slab by up to 0.41 Å, so its energy may include a change of the face itself.", "The top moves distant atoms of the slab by up to 0.48 Å, so its energy may include a change of the face itself."]}, "run_times": ["a search for a fragment's poses with the learned potential PET-MAD (86 atoms): 200 s on 16 vCPUs (Intel Xeon).", "a search for a step's saddles with the learned potential PET-MAD (86 atoms): 297 s on 16 vCPUs (AMD EPYC).", "rev-vdW-DF2 search for a saddle and its ends in our DFT code, with the learned potential PET-MAD choosing the steps (86 atoms): 294 s on 16 vCPUs (AMD EPYC).", "rev-vdW-DF2 relaxation of a slab in our DFT code (84 atoms): 26 s on 16 vCPUs (AMD EPYC).", "rev-vdW-DF2 single point on a slab in our DFT code, with a search for lower electronic states, 3 runs (84 to 86 atoms): 18 to 300 s each on 16 vCPUs (AMD EPYC).", "r²SCAN+rVV10 single point on a slab in our DFT code, with a search for lower electronic states, 2 runs (84 to 86 atoms): 68 to 268 s each on 16 vCPUs (AMD EPYC, Intel Xeon).", "optB88-vdW single point on a slab in our DFT code, with a search for lower electronic states, 2 runs (84 to 86 atoms): 23 to 35 s each on 16 vCPUs (AMD EPYC).", "RPBE single point on a slab in our DFT code, with a search for lower electronic states, 2 runs (84 to 86 atoms): 18 to 79 s each on 16 vCPUs (AMD EPYC, Intel Xeon).", "searches for saddles and their ends with a learned potential, and not DFT (86 atoms): 15 s on one shared H100.", "rev-vdW-DF2 force constants of an adsorbate by finite differences in our DFT code (86 atoms): 297 s on 16 vCPUs (Intel Xeon)."]}